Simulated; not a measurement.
{"formula": "Al2O3", "space_group": "R-3c", "property": "a dopant's or impurity's charge states, levels and formation energy", "of": {"defect": "interstitial B"}, "series": ["Guests between the atoms in Al2O3 (R-3c)", "B between the atoms in different crystals"], "results": {"r²SCAN": {"method": {"name": "r²SCAN supercell at one k-point, searched from several starting structures in PBEsol, corrected for its size, and set against HSE06's band edges, with the energies of the states that are stable or nearly so from a larger supercell of 190 atoms", "program": "VASP 6.6.1 for the supercells and the alignment of the band edges, and our DFT code for the host's permittivities, gap in HSE06 and competing phases, with our own scripts for the search, the relaxations and the size correction", "known_error": "As it's run here, against 10 measured levels of interstitials (all in Si or Ge), this method was 0.08 eV off on average, or 7% of the gap (18% at worst), where guessing mid-gap is 27% off. Any that it didn't find in the gap (2) count as at its edge. That passed our mark. The tests of the method as it's run here weren't blind: the calculation, and our rules for which values count, were refined after results on those cases had been seen, though nothing was fitted to them. Formation energies were checked only for 8 interstitial 3d metals in Si, and were 0.43 eV (16%) from measured ones on average, and mostly too low.", "formation_energies": "They are VASP's, all lowered by 0.14 eV, which is our DFT code's difference from it on single points at a charge of +3, each with its own elements. That is because VASP's PAW files here are lighter."}, "values": {"host_band_gap_in_HSE06_eV": 8.11, "stable_charges": null, "transition_levels": [{"charges": "+3/+1", "above_valence_band_eV": 5.19, "below_conduction_band_eV": 2.92}, {"charges": "+1/-1", "above_valence_band_eV": null, "below_conduction_band_eV": null}, {"charges": "-1/-2", "above_valence_band_eV": null, "below_conduction_band_eV": null}, {"charges": "-2/-3", "above_valence_band_eV": 6.59, "below_conduction_band_eV": 1.52}], "formation_energy_with_fermi_level_at_valence_band_top_eV": {"+3": -8.64, "+2": -3.09, "+1": 1.75, "0": 8.95, "-1": null, "-2": 21.23, "-3": 27.82}, "formation_energy_with_fermi_level_in_mid_gap_eV": 3.52, "growth_for_these_energies": {"favours_the_defect": "most", "chemical_potentials_from_elements_at_0_K_eV": {"B": 0.0}, "in_equilibrium_with": ["elemental B"]}, "unpaired_electrons": {"+3": 0, "+1": 0, "-1": 0, "-2": 1, "-3": 0}}, "bader_charges": {"method": "Bader's partition of r²SCAN's density in our DFT code, on VASP's structures and spins, in units of e. They are usually much smaller than formal charges.", "by_the_cell's_charge": {"+3": {"guest": 2.42, "nearest_neighbours": [{"element": "O", "count": 3, "mean_charge": -1.68, "in_the_perfect_crystal": -1.73}]}, "+1": {"guest": 0.85, "nearest_neighbours": [{"element": "O", "count": 3, "mean_charge": -1.7, "in_the_perfect_crystal": -1.73}]}, "−2": {"guest": -1.48, "nearest_neighbours": [{"element": "O", "count": 1, "mean_charge": -1.65, "in_the_perfect_crystal": -1.73}]}, "−3": {"guest": -2.22, "nearest_neighbours": [{"element": "O", "count": 1, "mean_charge": -1.66, "in_the_perfect_crystal": -1.73}]}}}, "second_code": {"method": "Our DFT code repeated the stable states in r²SCAN as single points on VASP's structures and spins, with its own PAW files and its own energies of the elements. It then searched each for a lower electronic state, with the spin free and the atoms held. The structures, the band edges, any change in a larger supercell and any hydrogen-like estimate are taken from the first calculation, so those aren't checked.", "levels_above_valence_band": {"(+3/+1)": {"VASP_eV": 5.19, "dft_eV": 5.22, "difference_as_percent_of_the_gap": 0.3}, "(−2/−3)": {"VASP_eV": 6.59, "dft_eV": 6.52, "difference_as_percent_of_the_gap": -0.9}}, "formation_energy_from_the_elements_in_mid_gap": {"VASP_eV": 3.66, "dft_eV": 3.52, "difference_as_percent": -3.8}, "search_by_charge": {"+3": "It found no state more than 0.05 eV lower.", "+1": "It found no state more than 0.05 eV lower.", "−2": "It found no state more than 0.05 eV lower.", "−3": "It found no state more than 0.05 eV lower."}}, "g0w0": {"method": "Our DFT code ran G₀W₀ from r²SCAN, without spin–orbit coupling, on the host's own cell, with a k-mesh of 3×3×3, and on the defect's closed shells, with the supercell's 80 sites and one k-point. A closed shell's quasiparticle gives the level with the atoms held, and our own code corrects that for the cell's size, taking its charge as a point. VASP's energy of the relaxation that follows is added where an electron leaves, and subtracted where one arrives. A level that takes several electrons at once is the mean of its steps. These levels weren't converged in the cell's size or checked against measurements, and a d or f level can depend strongly on the functional from which G₀W₀ starts.", "host's_gap_eV": 9.68, "levels": {"(+3/+1)": {"r²SCAN's_level_as_percent_of_HSE06's_gap": 64, "G₀W₀'s_level_above_its_valence_band_eV": 6.0, "as_percent_of_its_gap": 62, "steps": [{"from_charge": 3, "to_charge": 2, "G₀W₀'s_level_with_the_atoms_held_eV": 9.01, "r²SCAN's_relaxation_energy_eV": 2.5, "change_in_a_larger_supercell_eV": 0.06}, {"from_charge": 1, "to_charge": 2, "G₀W₀'s_level_with_the_atoms_held_eV": 3.5, "r²SCAN's_relaxation_energy_eV": 1.98, "change_in_a_larger_supercell_eV": -0.04}]}, "(−2/−3)": {"r²SCAN's_level_as_percent_of_HSE06's_gap": 81, "G₀W₀'s_level_above_its_valence_band_eV": 7.22, "as_percent_of_its_gap": 75, "steps": [{"from_charge": -3, "to_charge": -2, "G₀W₀'s_level_with_the_atoms_held_eV": 5.43, "r²SCAN's_relaxation_energy_eV": 1.72, "change_in_a_larger_supercell_eV": 0.07}]}}}}, "HSE06": {"method": {"name": "HSE06 supercell at one k-point, with the atoms relaxed from where r²SCAN left them after a search in PBEsol, and corrected for its size, with r²SCAN's changes of energy in a larger supercell of 190 atoms", "program": "Our DFT code, after the semilocal runs in VASP 6.6.1, with our own scripts for the search, the relaxations and the size correction", "known_error": "As it's run here, against 9 measured levels of interstitials (all in Si or Ge), this method was 0.13 eV off on average, or 12% of the gap (28% at worst), where guessing mid-gap is 26% off. Any that it didn't find in the gap (2) count as at its edge. That missed our pass mark, since it lacked over a fifth of the levels. It gave no value for 1 more. The tests of the method as it's run here weren't blind: the calculation, and our rules for which values count, were refined after results on those cases had been seen, though nothing was fitted to them."}, "values": {"host_band_gap_eV": 8.12, "stable_charges": null, "transition_levels": [{"charges": "+3/+1", "above_valence_band_eV": 5.14, "below_conduction_band_eV": 2.98}, {"charges": "+1/-3", "above_valence_band_eV": null, "below_conduction_band_eV": null}]}}, "DD-RSH-CAM": {"method": {"name": "DD-RSH-CAM supercell at one k-point, with the atoms relaxed from where r²SCAN left them after a search in PBEsol, and corrected for its size, with r²SCAN's changes of energy in a larger supercell of 190 atoms", "program": "Our DFT code, after the semilocal runs in VASP 6.6.1, with our own scripts for the search, the relaxations and the size correction", "known_error": "As it's run here, against 9 measured levels of interstitials (all in Si or Ge), this method was 0.23 eV off on average, or 20% of the gap (54% at worst), and mostly too high, where guessing mid-gap is 26% off. Any that it didn't find in the gap (2) count as at its edge. That missed our pass mark, since it lacked over a fifth of the levels. It gave no value for 1 more. The tests of the method as it's run here weren't blind: the calculation, and our rules for which values count, were refined after results on those cases had been seen, though nothing was fitted to them."}, "values": {"host_band_gap_eV": 9.99, "stable_charges": null, "transition_levels": [{"charges": "+3/+1", "above_valence_band_eV": 6.5, "below_conduction_band_eV": 3.49}, {"charges": "+1/-3", "above_valence_band_eV": null, "below_conduction_band_eV": null}]}}}, "formation_energy_from_the_elements_in_mid_gap": {"about": "The guest comes from its element at 0 K, and any atom that it replaces returns to its own, so no compound limits their chemical potentials. The Fermi level is in the middle of HSE06's gap, and each method has its own lowest charge there. The elements have r²SCAN's structures and magnetic orders in each method, but for weak moments and moves worth under 0.05 eV, and any change that r²SCAN found in a larger supercell is added in each. Unless it's noted otherwise, the r²SCAN and rev-vdW-DF2 values are VASP's, shifted by our DFT code's difference from it on single points in r²SCAN. The HSE06 value comes from the same code and supercells as its levels, with no dispersion forces. The rev-vdW-DF2 value comes from single points in VASP on r²SCAN's structures and spins, at each charge within 0.5 eV of the lowest in r²SCAN. HSE06's and rev-vdW-DF2's formation energies haven't been checked against measurements.", "r²SCAN": {"program": "VASP, shifted towards our DFT code", "charge": 3, "energy_eV": 3.52}, "HSE06": {"program": "our DFT code", "charge": 3, "energy_eV": 3.52, "by_charge_with_fermi_level_at_valence_band_top_eV": {"+3": -8.66, "+1": 1.62}}, "rev-vdW-DF2": {"program": "VASP, shifted towards our DFT code", "charge": 3, "energy_eV": 3.62}, "agreement": {"on_the_sign": "they agree", "spread_eV": 0.1, "spread_as_percent_of_the_mean_size": 3}}, "explaining_quantities": {"about": "These are for the first supercell, and the charges that came out stable, except those whose energy is only an estimate. Each functional relaxes from the last one's structure, and stops once it's predicted to gain under 8 meV more (16 in r²SCAN, after its first step), so distances may be a few hundredths of an Å off its own minimum, or still the last one's. One k-point can split bonds that should be equal, by as much as 6% for a soft centre in a narrow gap, and so a splitting of that size doesn't show a real distortion. A guest's move off its site may be false too. Orbitals are Kohn–Sham ones at the supercell's one k-point, which misses the band edges, and count from that functional's own valence-band top with no correction for the cell's charge, so they aren't transition levels. The nearest atoms needn't all be bonded.", "host_band_edges_on_r²SCAN's_structure_with_the_mean_potentials_aligned": {"r²SCAN": {"valence_band_top_eV": 0.0, "conduction_band_bottom_eV": 7.15}, "HSE06": {"valence_band_top_eV": -0.88, "conduction_band_bottom_eV": 7.23}}, "host_static_permittivity_in_r²SCAN_principal_values": [9.4, 9.4, 11.4], "r²SCAN": {"moments_and_shares": "within VASP's atomic spheres", "by_charge": {"+3": {"is_settled": false, "nearest_atoms_Å": {"O": [1.39, 1.39, 1.39, 2.79]}, "largest_move_of_a_host_atom_Å": 1.57, "the_cell's_moment_μB": 0, "highest_filled_orbital": {"eV": -0.14, "percent_on_the_guest": 0}, "lowest_empty_orbital": {"eV": 7.54, "percent_on_the_guest": 55}}, "+1": {"is_settled": false, "no_atom_moved_in_this_functional": true, "nearest_atoms_Å": {"O": [1.54, 1.54, 1.55], "Al": [1.94]}, "largest_move_of_a_host_atom_Å": 1.1, "the_cell's_moment_μB": 0, "highest_filled_orbital": {"eV": 3.79, "percent_on_the_guest": 44}, "lowest_empty_orbital": {"eV": 7.81, "percent_on_the_guest": 1}}, "-2": {"is_settled": false, "nearest_atoms_Å": {"O": [1.45], "Al": [1.94, 1.98, 2.04]}, "largest_move_of_a_host_atom_Å": 1.55, "the_cell's_moment_μB": 1, "moment_on_the_guest_μB": 0.27, "highest_filled_orbital": {"eV": 4.44, "percent_on_the_guest": 35}, "lowest_empty_orbital": {"eV": 6.18, "percent_on_the_guest": 36}}, "-3": {"is_settled": false, "nearest_atoms_Å": {"O": [1.52], "Al": [1.94, 2.04, 2.05]}, "largest_move_of_a_host_atom_Å": 1.55, "the_cell's_moment_μB": 0, "highest_filled_orbital": {"eV": 3.92, "percent_on_the_guest": 28}, "lowest_empty_orbital": {"eV": 8.06, "percent_on_the_guest": 2}}}}, "HSE06": {"moments_and_shares": "Hirshfeld's and Voronoi's, in our DFT code", "by_charge": {"+3": {"is_settled": false, "nearest_atoms_Å": {"O": [1.38, 1.38, 1.38, 2.79]}, "largest_move_of_a_host_atom_Å": 1.58, "the_cell's_moment_μB": 0, "highest_filled_orbital": {"eV": -0.16, "percent_on_the_guest": 0}, "lowest_empty_orbital": {"eV": 8.65, "percent_on_the_guest": 40}}, "+1": {"is_settled": false, "nearest_atoms_Å": {"O": [1.54, 1.54, 1.54], "Al": [1.93]}, "largest_move_of_a_host_atom_Å": 1.09, "the_cell's_moment_μB": 0, "highest_filled_orbital": {"eV": 3.87, "percent_on_the_guest": 43}, "lowest_empty_orbital": {"eV": 8.82, "percent_on_the_guest": 1}}, "-3": {"is_settled": false, "nearest_atoms_Å": {"O": [1.51], "Al": [1.95, 2.04, 2.05]}, "largest_move_of_a_host_atom_Å": 1.55, "the_cell's_moment_μB": 0, "highest_filled_orbital": {"eV": 4.09, "percent_on_the_guest": 32}, "lowest_empty_orbital": {"eV": 9.03, "percent_on_the_guest": 3}}}}, "DD-RSH-CAM": {"moments_and_shares": "Hirshfeld's and Voronoi's, in our DFT code", "by_charge": {"+3": {"is_settled": false, "nearest_atoms_Å": {"O": [1.37, 1.37, 1.37, 2.8]}, "largest_move_of_a_host_atom_Å": 1.59, "the_cell's_moment_μB": 0, "highest_filled_orbital": {"eV": -0.2, "percent_on_the_guest": 0}, "lowest_empty_orbital": {"eV": 10.73, "percent_on_the_guest": 2}}, "+1": {"is_settled": false, "nearest_atoms_Å": {"O": [1.53, 1.53, 1.53], "Al": [1.94]}, "largest_move_of_a_host_atom_Å": 1.09, "the_cell's_moment_μB": 0, "highest_filled_orbital": {"eV": 4.25, "percent_on_the_guest": 44}, "lowest_empty_orbital": {"eV": 10.8, "percent_on_the_guest": 1}}, "-3": {"is_settled": false, "nearest_atoms_Å": {"O": [1.49], "Al": [1.96, 2.04, 2.05]}, "largest_move_of_a_host_atom_Å": 1.51, "the_cell's_moment_μB": 0, "highest_filled_orbital": {"eV": 4.55, "percent_on_the_guest": 34}, "lowest_empty_orbital": {"eV": 10.97, "percent_on_the_guest": 2}}}}}, "structure": {"host": {"relaxed_in": "r²SCAN", "relaxed_by": "our DFT code", "cell": {"a": 4.759, "c": 12.996}, "sites": [["Al", "12c", 0, 0, 0.1481], ["O", "18e", 0.3064, 0, 0.25]], "starting_structure": "a measured one from the Crystallography Open Database"}, "defect_in_r²SCAN": {"supercell_vectors_Å": [[-4.759, -8.244, 0.0], [-9.519, 0.0, 0.0], [-4.759, -2.748, -8.664]], "the_16_nearest_atoms_from_the_guest_by_charge_Å": {"+3, not settled": [["O", -0.69, -1.2, 0.0], ["O", 1.39, 0.0, 0.0], ["O", -0.69, 1.2, 0.0], ["O", -1.66, -0.11, 2.24], ["O", 0.93, -1.38, 2.24], ["O", -1.66, 0.11, -2.24], ["O", 0.74, -1.49, -2.24], ["O", 0.93, 1.39, -2.24], ["O", 0.74, 1.5, 2.24], ["Al", 2.32, -1.36, 0.87], ["Al", -2.34, -1.33, 0.87], ["Al", 0.02, -2.69, -0.88], ["Al", 2.32, 1.37, -0.87], ["Al", -2.34, 1.33, -0.87], ["Al", 0.02, 2.69, 0.87], ["Al", 0.0, 0.0, -2.89]], "+1, not settled": [["O", 1.4, 0.05, 0.65], ["O", -0.66, -1.24, 0.65], ["O", -0.75, 1.19, 0.65], ["Al", 0.0, 0.0, -1.94], ["Al", 0.0, 0.0, 2.13], ["O", 0.8, -1.62, -1.81], ["O", 1.0, 1.51, -1.81], ["O", -1.81, 0.12, -1.81], ["Al", 0.01, -2.7, -0.38], ["Al", 2.33, 1.37, -0.38], ["Al", -2.35, 1.34, -0.38], ["Al", 2.38, -1.38, 1.36], ["Al", 0.01, 2.76, 1.36], ["Al", -2.39, -1.37, 1.36], ["O", 0.94, -1.39, 2.72], ["O", 0.72, 1.52, 2.72]], "-2, not settled": [["O", 0.58, -1.08, -0.77], ["Al", 0.87, 1.53, -0.82], ["Al", 0.86, -1.52, 0.94], ["Al", -1.58, 0.12, -1.29], ["Al", -1.47, -0.11, 1.41], ["O", -2.34, 1.31, 0.07], ["O", -2.34, -1.31, 0.08], ["O", -0.66, 1.44, -2.23], ["O", -0.84, 1.49, 2.26], ["O", 1.6, -0.15, 2.33], ["O", 1.71, 0.28, -2.24], ["O", 2.55, 1.29, 0.08], ["O", -0.65, -1.47, 2.38], ["O", -1.05, -1.47, -2.23], ["O", 0.08, 2.96, 0.07], ["O", 2.66, -1.31, 0.21]], "-3, not settled": [["O", 0.51, -1.21, 0.77], ["Al", -1.66, 0.03, 1.01], ["Al", 0.77, 1.39, 1.28], ["Al", 0.96, 1.23, -1.32], ["Al", 0.92, -1.6, -0.88], ["Al", -1.34, -0.14, -1.55], ["O", 0.1, 2.7, -0.02], ["O", -0.8, 1.48, -2.14], ["O", -0.86, 1.25, 2.28], ["O", 2.41, 1.35, -0.07], ["O", -2.32, -1.62, -0.06], ["O", 1.64, -0.2, -2.3], ["O", 1.84, 0.06, 2.16], ["O", -0.63, -1.61, -2.27], ["O", -2.53, 1.39, -0.02], ["O", -1.09, -1.34, 2.33]]}}}, "notes": {"on all the methods": ["Charges from +3 to −3 were calculated, in a supercell of 80 atoms whose images lie 9.5 Å apart. There, at one mean-value k-point, away from Γ, VASP relaxed 119 defect structures with PBEsol, and then, with r²SCAN, the best at each charge that the defect held. A relaxation stops, often at its first step in the second functional, once it is predicted to gain under 4 meV more in the first or 8 meV in the second (16 after its first step), and that gain is counted. One that runs out of steps may have up to 50 meV left. The size correction (after Kumagai and Oba) uses a static permittivity of 9.4 to 11.4 by axis. Of the structures in PBEsol, 68 began from random places, at charges of +3, +2, +1, 0, −1, −2 and −3. Where PBEsol left other forms near the best there, the lowest few were relaxed in r²SCAN too. Last, twelve in PBEsol began from the best structure of a nearby charge, which led to a lower state at a charge of +2. That stage, with its finds carried to nearby charges, lowered the first supercell's own state by 1.83 eV at +3, 0.58 eV at +2, 0.51 eV at +1 and 0.92 eV at −3.", "Only its likeliest places and some random ones were calculated, so a lower one may have been missed.", "A guest that takes a host atom's site, and leaves that atom between the others, can count as this defect too, but the search often misses such forms. The values aren't compared with those of the two as separate defects, which may cost less.", "Only the nearest neighbours are listed, so longer bonds may be left out.", "Every value leaves out spin–orbit coupling, which in r²SCAN hardly changes the host's gap.", "The host was relaxed with its symmetry kept. On a coarser k-mesh that both codes took, VASP's gap with the supercell's PAW files differs from our DFT code's in HSE06 by −0.025 eV (−0.3%), and in DD-RSH-CAM by −0.117 eV (−1.2%). The conduction-band bottom is set by our DFT code's gap, so depths below it from VASP's cells would change by as much against VASP's own.", "DD-RSH-CAM's share of exact exchange comes from the electronic permittivity in r²SCAN, and wasn't made self-consistent. Fitted to the screening in the random-phase approximation on r²SCAN's bands, its inverse range is 1.56 Å⁻¹.", "The search can still miss a lower structure. In 91 settled defects of a random sample, twelve further random starting structures at each charge that they held lowered the least energy at some Fermi level by over 0.1 eV in 11, in r²SCAN's first supercell. The median of those falls was 0.4 eV (17% of the gap), and the largest 1.9 eV. Counting unstable charges too, 27 of 424 states fell by over 0.1 eV. This record's values include no such further random structures.", "To scale any error here, 0.1 eV is 1.2% of this crystal's gap in HSE06. The tests and other runs of ours that the methods' notes cite mostly used earlier builds of the programs."], "on r²SCAN": ["Aligned by the mean electrostatic potential, HSE06's valence-band top lies 0.88 eV below r²SCAN's, and its conduction-band bottom 0.07 eV above r²SCAN's, whose gap is 7.15 eV with the supercell's settings. Unless it is said below, a deep level stays put while those edges move, so its depth changes by that edge's shift.", "With r²SCAN, VASP also relaxed the states that are stable or nearly so in a larger supercell, of 190 atoms whose images lie 12.7 Å apart, and corrected them likewise. That changed their energies by −0.19 eV at +3, −0.13 eV at +2, −0.18 eV at +1, −0.05 eV at 0, −0.05 eV at −1, −0.22 eV at −2 and −0.16 eV at −3. The results include those changes, while the structures and the relaxation that follows a capture are the first cell's. Any other charge takes the change of the nearest one that was repeated. Counting from the valence-band top, the first cell alone gave (+3/+1) at 5.19 eV; (+1/−2) at 6.51 eV; (−2/−3) at 6.52 eV. Not all of that is settled. A still larger cell might move the formation energy by up to as much again, either way.", "The level (+3/+1) takes more than one electron at once (negative U), and there the charge +2 lies 0.36 eV higher.", "At a charge of +3, it has 3 O at 1.39 Å, and 2 Al atoms have moved 1.6 Å away from it. At a charge of +1, it has 3 O at 1.54 Å, and one Al atom has moved 1.1 Å away from it. At a charge of −2, with one unpaired electron and 64% of the atoms' spin on one B and one O, it has 1 O at 1.45 Å, and one O atom has moved 1.5 Å away from it. At a charge of −3, it has 1 O at 1.52 Å, and one O atom has moved 1.6 Å away from it.", "At a charge of −1 it or the atoms near it can rearrange, but the best such structure that was found misses being stable by 0.24 eV where it comes nearest: it has 1 O at 1.40 Å, and one O atom has moved 1.0 Å away from it.", "Of that relaxation, 0.54 eV is the correction for the cell's size, mostly for the ions' polarisation beyond it. The motion and its forces are only those within the cell. By the forces that set off that motion, the phonons' mean energy is 99 meV, and so the Huang–Rhys factor is 20. The two states' parabolas cross 1.0 eV up, which is the classical barrier to capture without light. Any error in HSE06's gap passes into these energies. That isn't among the levels above, since the state at a charge of +2 misses being stable by 0.36 eV where it comes nearest. In that state, with one unpaired electron and 57% of the atoms' spin on one B, it has 3 O at 1.49 Å, and one Al atom has moved 1.4 Å away from it. Stiff modes rule the phonons' mean energy, so the Huang–Rhys factor is a lower bound. The hole is taken from its band's edge, though by this method it first traps itself in this crystal, by 0.80 eV, which would lower the zero-phonon line by as much. In our tests of an earlier version of this method in GaN, emission peaks were 0.15 to 0.9 eV too low, or 4 to 26% of its gap.", "The closed shell at a charge of −1 came out unstable beside a stable open one, from whose structure it may not have been started. So a lower form or spin of it may have been missed, and its energy and levels aren't settled.", "These numbers aren't settled, and are only for information. The charges that came out stable are +3, +1, −2 and −3. With the Fermi level at the valence-band top, the formation energy came out at 14.98 eV at a charge of −1. Counted from the valence-band top, the runs put the level (+1/−2) at 6.50 eV.", "With the Fermi level less than 2.88 eV above the valence-band top its energy is below zero, so it would form until it had pushed the Fermi level back.", "The size correction reaches 1.9 eV in the first supercell, so the energy at a charge of +3 is less sure. HSE06 often makes so wide a gap too narrow, by a few tenths of an eV or, in the widest, by over 2 eV, so levels may lie further from one edge or both than is given, and one just inside the true gap may be missed. The edges' error also passes into the formation energies of charged states, and of those with a shallow or localised carrier.", "The chemical potentials rest on energies at 0 K in r²SCAN, by our DFT code, of the elements, the host and any competing phases, each relaxed within its symmetry and searched for lower magnetic states in small cells. Those phases were picked from lists of known and predicted crystals by earlier calculations and learned potentials' estimates, so one may have been missed. Unmeasured cells that seem to be only the host with a little of the guest weren't counted.", "At a charge of −2 and −3 it has in effect taken one O's site in the first supercell, so the atom without a site is the host's."], "on HSE06": ["Our DFT code then relaxed the perfect cell and seven of the defect's structures in HSE06, on the same lattice. The perfect cell's atoms hardly moved. The valence-band top and the gap of 8.12 eV are HSE06's by our DFT code for the crystal's own cell, whose atoms were relaxed likewise, but on a k-mesh and with its symmetry kept. That widened the gap by 0.01 eV.", "The study in r²SCAN has these doubts. The closed shell at a charge of −1 came out unstable beside a stable open one, from whose structure it may not have been started. So a lower form or spin of it may have been missed, and its energy and levels aren't settled. The hybrid started only from its structures, so a level beside a charge of −1 isn't settled here either.", "At each structure's end our DFT code searched for a lower electronic state, with the net spin free. The atoms were held in that search, so it can miss a state that is lower only once they have moved. For the states that count it found none more than 0.03 eV lower.", "With r²SCAN, VASP also relaxed the states that are stable or nearly so in a larger supercell, of 190 atoms whose images lie 12.7 Å apart, and corrected them likewise. That changed their energies by −0.19 eV at +3, −0.13 eV at +2, −0.18 eV at +1, −0.05 eV at 0, −0.05 eV at −1, −0.22 eV at −2 and −0.16 eV at −3. HSE06 wasn't run in that cell, and its energies at those charges are given the same changes. Any other charge takes the change of the nearest one that was repeated.", "As the Fermi level rises through the gap, the defect's charge seems to go from +3 to +1, then −3. (+3/+1) lies 5.14 eV above the valence-band top and 2.98 eV below the conduction-band bottom. It takes more than one electron at once (negative U), and there the charge +2 lies 0.49 eV higher. (+1/−3) isn't settled, and came out 6.40 eV above the valence-band top and 1.72 eV below the conduction-band bottom. It takes more than one electron at once (negative U), and there the charge 0 lies 0.92 eV higher, −1 lies 0.34 eV higher and −2 lies 0.16 eV higher.", "Counting from the valence-band top, the study from r²SCAN's energies, in HSE06's gap of 8.11 eV on r²SCAN's structure, has (+3/+1) at 5.19 eV; (+1/−2) at 6.50 eV; (−2/−3) at 6.59 eV. Not all of that study's levels are settled.", "At a charge of +3, it has 3 O at 1.38 Å, and 2 Al atoms have moved 1.6 Å away from it. At a charge of +1, it has 3 O at 1.54 Å, and one Al atom has moved 1.1 Å away from it. At a charge of −3, it has 1 O at 1.51 Å, and one O atom has moved 1.5 Å away from it.", "At a charge of −1 it can rearrange, but the best such structure that was found misses being stable by 0.34 eV where it comes nearest: it has 1 O at 1.39 Å, and one O atom has moved 1.0 Å away from it.", "The defect's own relaxation in HSE06 gained 0.01 eV at +3, 0.01 eV at +2, 0.01 eV at +1, 0.01 eV at 0, 0.01 eV at −1, 0.01 eV at −2 and 0.01 eV at −3.", "The following capture's numbers are only for information, and aren't settled, since one of its two states isn't counted as stable. At a charge of +1 the defect can capture a hole from the valence-band top, which frees 4.65 eV. The atoms then move, by 2.0 amu^½ Å in mass-weighted distance, and give 2.08 eV to phonons, so the emission peaks at 2.57 eV. Of that relaxation, 0.55 eV is the correction for the cell's size, mostly for the ions' polarisation beyond it. The motion and its forces are only those within the cell. By the forces that set off that motion, the phonons' mean energy is 103 meV, and so the Huang–Rhys factor is 20. That makes the band 1.09 eV wide at half its height in the cold, and 1.11 eV at 300 K. The two states' parabolas cross 0.79 eV up, which is the classical barrier to capture without light. Any error in HSE06's gap passes into these energies. This capture is at the level (+2/+1), 4.65 eV above the valence-band top and 3.47 eV below the conduction-band bottom. That isn't among the levels above, since the state at a charge of +2 misses being stable by 0.49 eV where it comes nearest. In that state, with one unpaired electron and 42% of the atoms' spin on one B, it has 3 O at 1.48 Å, and one Al atom has moved 1.4 Å away from it.", "HSE06 often makes so wide a gap too narrow, by a few tenths of an eV or, in the widest, by over 2 eV, so levels may lie further from one edge or both than is given, and one just inside the true gap may be missed.", "At a charge of −3 it has in effect taken one O's site in the first supercell, so the atom without a site is the host's."], "on DD-RSH-CAM": ["Our DFT code then relaxed the perfect cell and seven of the defect's structures in DD-RSH-CAM, on the same lattice. The perfect cell's atoms hardly moved. The valence-band top and the gap of 9.99 eV are DD-RSH-CAM's by our DFT code for the crystal's own cell, whose atoms were relaxed likewise, but on a k-mesh and with its symmetry kept. That widened the gap by 0.01 eV. DD-RSH-CAM's share of exact exchange falls from 100% at short range to 32% at long range, which is the inverse of the crystal's electronic permittivity, and is half way between at 0.3 Å.", "The study in r²SCAN has these doubts. The closed shell at a charge of −1 came out unstable beside a stable open one, from whose structure it may not have been started. So a lower form or spin of it may have been missed, and its energy and levels aren't settled. The hybrid started only from its structures, so a level beside a charge of −1 isn't settled here either.", "At each structure's end our DFT code searched for a lower electronic state, with the net spin free. The atoms were held in that search, so it can miss a state that is lower only once they have moved. For the states that count it found none more than 0.03 eV lower.", "With r²SCAN, VASP also relaxed the states that are stable or nearly so in a larger supercell, of 190 atoms whose images lie 12.7 Å apart, and corrected them likewise. That changed their energies by −0.19 eV at +3, −0.13 eV at +2, −0.18 eV at +1, −0.05 eV at 0, −0.05 eV at −1, −0.22 eV at −2 and −0.16 eV at −3. DD-RSH-CAM wasn't run in that cell, and its energies at those charges are given the same changes. Any other charge takes the change of the nearest one that was repeated.", "As the Fermi level rises through the gap, the defect's charge seems to go from +3 to +1, then −3. (+3/+1) lies 6.50 eV above the valence-band top and 3.49 eV below the conduction-band bottom. It takes more than one electron at once (negative U), and there the charge +2 lies 0.54 eV higher. (+1/−3) isn't settled, and came out 7.72 eV above the valence-band top and 2.27 eV below the conduction-band bottom.", "Counting from the valence-band top, the study from r²SCAN's energies, in HSE06's gap of 8.1 eV, has (+3/+1) at 5.19 eV; (+1/−2) at 6.50 eV; (−2/−3) at 6.59 eV. That puts (+3/+1) 2.92 eV, (+1/−2) 1.61 eV and (−2/−3) 1.52 eV below HSE06's conduction-band bottom. Not all of that study's levels are settled.", "At a charge of +3, it has 3 O at 1.37 Å, and 2 Al atoms have moved 1.6 Å away from it. At a charge of +1, it has 3 O at 1.53 Å, and one Al atom has moved 1.1 Å away from it. At a charge of −3, it has 1 O at 1.49 Å, and one Al atom has moved 1.5 Å towards it.", "At a charge of −1 it can rearrange, but the best such structure that was found misses being stable by 0.49 eV where it comes nearest: it has 1 O at 1.37 Å, and one O atom has moved 1.0 Å away from it.", "The defect's own relaxation in DD-RSH-CAM gained 0.03 eV at +3, 0.05 eV at +2, 0.04 eV at +1, 0.05 eV at 0, 0.05 eV at −1, 0.07 eV at −2 and 0.12 eV at −3.", "The following capture's numbers are only for information, and aren't settled, since one of its two states isn't counted as stable. At a charge of −3 the defect can capture a hole from the valence-band top, which frees 7.43 eV. The atoms then move, by 8.1 amu^½ Å in mass-weighted distance, and give 1.60 eV to phonons, so the emission peaks at 5.83 eV. Of that relaxation, 0.15 eV is the correction for the cell's size, mostly for the ions' polarisation beyond it. The motion and its forces are only those within the cell. Any error in DD-RSH-CAM's gap passes into these energies. So this capture's relaxation probably includes a step from one well to another, which one pair of parabolas doesn't describe, and no phonon energy, Huang–Rhys factor, barrier or width is given. This capture is at the level (−2/−3), 7.43 eV above the valence-band top and 2.56 eV below the conduction-band bottom. That isn't among the levels above, since the state at a charge of −2 misses being stable by 0.29 eV where it comes nearest. In that state, with one unpaired electron and 51% of the atoms' spin on one B and one O, it has 1 O at 1.42 Å, and one O atom has moved 1.5 Å away from it.", "In our tests on oxides of Zn, Cd or main-group metals, DD-RSH-CAM's gap was usually wider than the measured one, in nine of them by 0.7 eV on average. So this gap may be too wide, and levels may lie nearer one edge or both than is given.", "At a charge of −3 it has in effect taken one O's site in the first supercell, so the atom without a site is the host's."]}, "run_times": ["HSE06 single point, with a search for lower states, in our DFT code, 2 runs (80 to 81 atoms): 145 to 181 s each on 8 vCPUs (AMD EPYC).", "HSE06 relaxation, with a search for lower states, in our DFT code, 7 runs (80 to 81 atoms): 11 to 16 s each on one H200.", "HSE06 band edges of the host in our DFT code (10 atoms): 10 s on 16 vCPUs (AMD EPYC).", "HSE06 relaxation of the host's own cell in our DFT code (10 atoms): 27 s on 8 vCPUs (Intel Xeon).", "HSE06 band edges of the host in our DFT code (10 atoms): 23 s on 8 vCPUs (AMD EPYC).", "HSE06 relaxation, with a search for lower states, in our DFT code (81 atoms): 223 s on 8 vCPUs (AMD EPYC).", "DD-RSH-CAM single point, with a search for lower states, in our DFT code (80 atoms): 190 s on 8 vCPUs (AMD EPYC).", "DD-RSH-CAM relaxation, with a search for lower states, in our DFT code, 7 runs (80 to 81 atoms): 11 to 36 s each on one H200.", "DD-RSH-CAM band edges of the host in our DFT code (10 atoms): 16 s on 16 vCPUs (AMD EPYC).", "DD-RSH-CAM relaxation of the host's own cell in our DFT code (10 atoms): 128 s on 8 vCPUs (Intel Xeon).", "DD-RSH-CAM band edges of the host in our DFT code (10 atoms): 110 s on 8 vCPUs (Intel Xeon).", "DD-RSH-CAM relaxation, with a search for lower states, in our DFT code, 2 runs (81 atoms): 531 to 1,114 s each on 8 vCPUs (Intel Xeon).", "DD-RSH-CAM single point, with a search for lower states, in our DFT code (81 atoms): 23 s on one H200.", "HSE06 single point of a reference in our DFT code (12 atoms): 20 s on 8 vCPUs (AMD EPYC).", "r²SCAN single point, with a search for lower states, in our DFT code, 5 runs (80 to 81 atoms): 36 to 60 s each on 8 vCPUs (AMD EPYC, Intel Xeon).", "r²SCAN single point of a reference in our DFT code (12 atoms): 4 s on 8 vCPUs (AMD EPYC).", "G₀W₀ of the host in our DFT code (10 atoms): 29 s on 16 vCPUs (Intel Xeon).", "G₀W₀ of a doped supercell in our DFT code, 4 runs (81 atoms): 36 to 97 s each on 16 vCPUs (AMD EPYC)."]}